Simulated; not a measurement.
{"formula": "C7H2Cl3N", "space_group": "P2_1/c", "property": "band gap", "method": {"name": "HSE06, without phonons or spin–orbit coupling, but for the values that name the coupling", "program": "dft", "known_error": "In our tests on crystals of molecules or rare-gas atoms, HSE06's gap was 2 to 4.6 eV narrower than our G₀W₀'s and 3.8 narrower than one measured band gap, though 0.3 above one edge of absorption."}, "notes": ["HSE06's band edges were sought on its k-mesh, at points where the ground state's bands lie at or near their edges, and where its own levels pointed to a narrower gap. So a place that symmetry doesn't fix is usually taken from those bands, and is only rough.", "Coordinates of k are in the reciprocal axes of the conventional cell."], "values": {"band_gap_eV": 4.33, "gap_type": "direct", "valence_top_at": "near k = (0.5, 0, −0.38)", "conduction_bottom_at": "near k = (0.5, 0, −0.38)", "least_direct_gap_eV": 4.33, "band_gap_with_spin_orbit_eV": 4.33}, "structure": {"cell": {"a": 4.595, "b": 15.778, "c": 10.791, "beta": 98.33}, "sites": [["C", "4e", 0.0381, 0.2055, 0.1444], ["C", "4e", 0.0521, 0.0529, 0.1782], ["C", "4e", 0.1307, 0.1248, 0.1166], ["C", "4e", 0.1271, 0.5622, 0.2298], ["C", "4e", 0.1402, 0.7136, 0.2633], ["C", "4e", 0.2256, 0.6425, 0.199], ["C", "4e", 0.4357, 0.1604, 0.4648], ["H", "4e", 0.1039, 0.2394, 0.5953], ["H", "4e", 0.1252, -0.0093, 0.1545], ["N", "4e", 0.4041, 0.6516, 0.1094], ["Cl", "4e", 0.2341, 0.0253, 0.6534], ["Cl", "4e", 0.2665, 0.6883, 0.7282], ["Cl", "4e", 0.3479, 0.1137, -0.0002]], "relaxed_in": "r²SCAN+rVV10", "starting_structure": "a measured one from the Crystallography Open Database"}, "ground_state": {"method": "r²SCAN+rVV10", "program": "dft", "energy_above_hull_meV_per_atom": 345, "band_gap_eV": 3.58, "magnetic_order": "none"}, "notes_on_the_results": {"notes": ["Spin–orbit coupling doesn't change the gap in r²SCAN on this structure, and so is taken not to change HSE06's."]}, "run_times": {"this_property": ["HSE06 single point with band energies (52 atoms, 8 k-points, bands at 6 k-points): 44 s on 32 vCPUs (Intel Xeon).", "r²SCAN single point, 2 runs (52 atoms): 13 s (20 k-points) and 17 s (48 k-points) on 16 vCPUs (Intel Xeon).", "r²SCAN single point with band energies, 4 runs (52 atoms, 20 k-points): from 20 s (bands at 23 k-points) to 40 s (bands at 40 k-points) on 16 vCPUs (Intel Xeon), summing to 1.8 min.", "r²SCAN+SOC single point with band energies (52 atoms, 20 k-points, with a search for the band edges over many further k-points): 1.8 min on 16 vCPUs (Intel Xeon).", "Together these used 89 vCPU-minutes.", "Of these, the runs added for a study of the band edges with spin–orbit coupling (methods run: r²SCAN, r²SCAN+SOC) used 65 vCPU-minutes.", "A calculation may also rest on runs that weren't added for it."]}}